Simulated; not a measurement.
{"formula": "CuIn3P2Te2", "space_group": "P-4m2", "property": "point defect", "of": {"defect": "In on Cu's site"}, "method": {"name": "HSE06 supercell at one k-point, with the atoms held where r²SCAN+rVV10 left them after a search in PBEsol, and corrected for its size", "program": "VASP 6.6.1, with our DFT code for the band gap and the permittivities, and pydefect 0.10.1 for the correction", "known_error": "This sort of defect wasn't checked systematically, but donors' levels deeper than 0.1 eV were 0.3 eV from measured ones on average, and anion vacancies' 0.5 eV."}, "notes": ["Charges from +2 to 0 were calculated, in a supercell of 48 atoms whose images lie 9.5 Å apart. There, at one mean-value k-point, away from Γ, VASP relaxed nine defect structures with PBEsol, and then, with r²SCAN+rVV10, the best at each charge that the defect held. A relaxation stops, often at its first step in the second functional, once it is predicted to gain under 4 meV more in the first or 8 meV in the second, and that gain is counted. One that runs out of steps may have up to 50 meV left. The size correction (after Kumagai and Oba) uses a static permittivity of 12.0 to 12.2 by axis, from our DFT code's perturbation theory with r²SCAN. That functional gives this crystal a direct gap of only 0.32 eV, so the permittivity is a rough one, from a coarse k-mesh that avoids the points of high symmetry.", "Only the nearest neighbours are listed, so longer bonds may be left out.", "A shallow level's depth isn't the hybrid's own, since the model takes its mass and permittivity from the study in r²SCAN.", "The remaining notes are on the crystal's structure and ground state.", "The ground state's two gaps alone don't show whether spin–orbit coupling has inverted the bands.", "r²SCAN+rVV10 puts Cu's and Ag's filled d levels too high, so such a compound's gap is typically 0.6 to 1.1 eV too narrow, and can close.", "With spin–orbit coupling a gap in r²SCAN+rVV10 is usually too narrow, unless the bands are inverted, so it needn't be nearer the real one than the gap without."], "caution": "Some of these results are doubtful; see the notes after them.", "values": {"host_band_gap_eV": 0.8, "stable_charges": [2, 1, 0], "further_charges_may_be_stable": true, "transition_levels": [{"charges": "+2/+1", "above_valence_band_eV": 0.77, "below_conduction_band_eV": 0.03, "kind": "shallow donor"}, {"charges": "+1/0", "above_valence_band_eV": 0.8, "below_conduction_band_eV": 0.0, "kind": "shallow donor"}]}, "structure": {"cell": {"a": 4.262, "c": 12.137}, "sites": [["Cu", "1a", 0, 0, 0], ["In", "1d", 0, 0, 0.5], ["In", "2f", 0.5, 0.5, 0.2639], ["P", "2g", 0, 0.5, 0.3817], ["Te", "2g", 0, 0.5, 0.8845]], "relaxed_in": "r²SCAN+rVV10", "starting_structure": "a calculated one, made by putting other elements into a structure from the Materials Project or the Crystallography Open Database and relaxing it with the learned potential PET-OMat"}, "ground_state": {"method": "r²SCAN+rVV10", "program": "our DFT code", "energy_above_hull_meV_per_atom": 12, "magnetic_order": "none"}, "notes_on_the_results": {"notes": ["VASP then ran HSE06 on two of the defect's structures and on the perfect cell, with the atoms held. Those are the states that were stable in r²SCAN or might become so, and the hybrid hasn't tested any other charge. The valence-band top is the perfect cell's highest level, moved by r²SCAN's step from its k-point to the true top, and the gap of 0.8 eV is HSE06's by our DFT code. These values leave out spin–orbit coupling, which narrows the ground state's gap by 0.12 eV.", "As the Fermi level rises through the gap, the defect's charge goes from +2 to +1, then 0. (+2/+1) is shallow: no deeper state of its electron was found, and a hydrogen-like model with a calculated band mass of 0.084 free-electron masses binds it by roughly 0.031 eV. (+1/0) is shallow: no deeper state of its electron was found, and a hydrogen-like model with a calculated band mass of 0.084 free-electron masses binds it by under 0.01 eV. No negative state was found to be stable in the gap.", "Counting from the valence-band top, the study from r²SCAN+rVV10's energies, in the same gap, has (+2/+1) shallow, about 0.031 eV from the conduction-band bottom by a hydrogen-like model; (+1/0) shallow, under 0.01 eV from the conduction-band bottom by a hydrogen-like model.", "At a charge of +2, it has 4 Te at 2.76 Å, where Cu had 4 Te at 2.55 Å.", "In HSE06 some of the charge is in a band at a charge of +1, so that state is left out.", "No run was made at a negative charge, since the search stops where PBEsol shows no level of the defect's own for more electrons, so such a state isn't ruled out.", "These further numbers aren't settled. A state at a charge of +1 isn't counted, since some of the charge is in a band. If it is counted, then by HSE06's own states, at +2 and +1, (+2/+1) lies 0.32 eV inside the conduction band. The energy of so spread an electron depends on the cell. At its one k-point, the perfect crystal's lowest empty level lies 0.84 eV above the conduction-band bottom, and the electron gains up to 0.10 eV by exchange with itself."]}, "run_times": {"this_property": ["Our DFT code, r²SCAN single point, 2 runs (8 atoms): 10 s (50 k-points) and 14 s (243 k-points) on 4 vCPUs (AMD EPYC).", "Our DFT code, r²SCAN single point with band energies, 4 runs (8 atoms): from 10 s (147 k-points, bands at 4 k-points) to 25 s (100 k-points, bands at 78 k-points) on 4 vCPUs (AMD EPYC), summing to 58 s.", "Our DFT code, HSE06 single point with band energies (8 atoms, 147 k-points, bands at 3 k-points): 2.2 min on 16 vCPUs (AMD EPYC).", "Our DFT code, HSE06 single point (8 atoms, 147 k-points): 69 s on 16 vCPUs (AMD EPYC).", "Our DFT code, r²SCAN DFPT permittivity and Born charges with their ground state (8 atoms, 36 k-points): 4.1 min on 4 vCPUs (AMD EPYC).", "Our DFT code, r²SCAN DFPT Γ-point phonons with their ground state (8 atoms, 36 k-points): 12 min on 4 vCPUs (AMD EPYC).", "pydefect, finite-size charge corrections, 9 runs: 2 to 3 s each on 4 vCPUs, summing to 25 s.", "Its runs, timed or not, include those on the perfect crystal, and the semilocal search for the defect's structures."]}}